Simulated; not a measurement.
{"formula": "LiPaAsN", "space_group": "P4/nmm", "property": "electric field gradients and quadrupole couplings", "method": {"name": "r²SCAN", "program": "dft", "known_error": "In our tests on 74 crystals, 83 quadrupole couplings of various elements lay typically 10% from the measured ones, and within 25% four times in five, though small ones can be far off."}, "notes": ["The gradients are for atoms at rest. Vzz is the tensor's principal value of largest size. A coupling is the size of eQVzz/h, for the isotope's tabulated quadrupole moment Q (Stone, IAEA, INDC(NDS)-0833, 2021).", "Spin–orbit coupling is left out, which can move the gradients at and beside Pa. In our tests it moved some heavy elements' by next to nothing, and Bi's in Bi₂Se₃ by over half.", "The remaining notes are on the crystal's structure and ground state.", "Few compounds of Pa have been made, so a missing competing phase is likelier than usual.", "The ground state's two gaps alone don't show whether spin–orbit coupling has inverted the bands."], "caution": "The crystal's structure or ground state is in some doubt; see the notes after the results.", "values": {"sites": {"Li": {"Vzz_1e21_V_per_m2": -0.058, "asymmetry": 0.0, "isotope": "7Li", "quadrupole_coupling_size_MHz": 0.057, "highest_NQR_line_MHz": 0.028}, "Pa": {"Vzz_1e21_V_per_m2": null}, "As": {"Vzz_1e21_V_per_m2": 0.23, "asymmetry": 0.0, "Vzz_axis": "along c", "isotope": "75As", "quadrupole_coupling_size_MHz": 1.74, "highest_NQR_line_MHz": 0.87}, "N": {"Vzz_1e21_V_per_m2": 0.2, "asymmetry": 0.0, "isotope": "14N", "quadrupole_coupling_size_MHz": 0.099, "highest_NQR_line_MHz": 0.074}}}, "structure": {"origin_choice": 2, "cell": {"a": 3.872, "c": 8.85}, "sites": [["Li", "2a", 0.75, 0.25, 0], ["Pa", "2c", 0.25, 0.25, 0.3634], ["As", "2c", 0.25, 0.25, 0.8082], ["N", "2b", 0.75, 0.25, 0.5]], "relaxed_in": "r²SCAN", "starting_structure": "a calculated one from the Alexandria database"}, "ground_state": {"method": "r²SCAN", "program": "dft", "energy_above_hull_meV_per_atom": 0, "magnetic_order": "none"}, "notes_on_the_results": {"notes": ["In 10²¹ V/m², Vzz comes out as +32.9 (asymmetry 0.00) at Pa. That isn't given as a value, since the f shell may be partly filled, and this calculation can't be relied on for which of its orbitals are filled.", "By Löwdin's projections, As's p orbital along the axis of Vzz holds 1.40 electrons, and the two across it 1.36 each on average. These counts move charge from anions to cations, so they compare only between sites with like neighbours, and to about 0.03 electron. In our tests an imbalance of under 0.2 electron followed the gradient poorly.", "The remaining notes are on the crystal's structure and ground state.", "In r²SCAN, a gap as narrow as this crystal's is often half the real one, or less."]}, "run_times": {"this_property": ["r²SCAN single point with electric field gradients (8 atoms, 294 k-points): 13 s on 4 vCPUs (Intel Xeon).", "r²SCAN single point (8 atoms, 294 k-points): 9 s on 4 vCPUs (AMD EPYC).", "Together these used 88 vCPU-seconds."]}}